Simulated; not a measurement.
{"formula": "AgSbS2", "space_group": "C2/c", "property": "Mössbauer parameters", "of": {"nucleus": "121Sb"}, "method": {"name": "r²SCAN", "program": "dft", "known_error": "In our tests its isomer shifts missed 16 measured ones by 0.5 mm/s on average, and its quadrupole couplings missed 83 measured ones of various elements, three of them Sb's, by 10% in the median."}, "notes": ["The parameters are for atoms at rest. The coupling is eQVzz, for a tabulated quadrupole moment Q of −543 mb (Stone, IAEA, INDC(NDS)-0833, 2021).", "The isomer shift is against InSb, from the density at the nucleus by a straight line that is fitted to measured shifts. In our tests that line put InSb itself at +0.47 mm/s, and not at zero. How well it ranks similar crystals hasn't been tested.", "Spin–orbit coupling is left out, which can move the gradients at and beside Sb. In our tests it moved some heavy elements' by next to nothing, and Bi's in Bi₂Se₃ by over half.", "The remaining notes are on the crystal's structure and ground state.", "r²SCAN puts Cu's and Ag's filled d levels too high, so such a compound's gap is typically 0.6 to 1.1 eV too narrow, and can close."], "caution": "The crystal's structure or ground state is in some doubt; see the notes after the results.", "structure": {"cell": {"a": 12.793, "b": 4.625, "c": 13.279, "beta": 98.63}, "sites": [["Ag", "4a", 0, 0, 0], ["Ag", "4e", 0, 0.4905, 0.25], ["Sb", "8f", 0.2452, 0.0247, 0.8722], ["S", "8f", 0.1088, 0.3076, 0.4142], ["S", "8f", 0.1439, 0.1522, 0.6991]], "relaxed_in": "r²SCAN", "starting_structure": "a measured one from the Crystallography Open Database"}, "values": {"sites": {"Sb": {"isomer_shift_mm_per_s": -4.81, "quadrupole_coupling_mm_per_s": 10.44, "Vzz_1e21_V_per_m2": -23.8, "asymmetry": 0.3, "Vzz_axis": "at 47° to its shortest bond (to S)"}}}, "ground_state": {"method": "r²SCAN", "program": "dft", "energy_above_hull_meV_per_atom": 0, "magnetic_order": "none"}, "notes_on_the_results": {"notes": ["By Löwdin's projections, Sb's valence shell holds 1.82 s and 2.45 p electrons, of which the p orbital along the axis of Vzz holds 0.98 electrons, and the two across it 0.74 each on average. These counts move charge from anions to cations, so they compare only between sites with like neighbours, and to about 0.03 electron. They can explain a change of tens of percent in a gradient, but no smaller one. In a few test crystals an s electron was worth about −19 mm/s of shift, and a p electron +1.", "The remaining notes are on the crystal's structure and ground state.", "Learned potentials relaxed some other structures of this formula and put them higher, and DFT didn't calculate them, so one may still be lower."]}, "run_times": {"this_property": ["r²SCAN single point with electric field gradients (16 atoms, 108 k-points): 12 s on 16 vCPUs (AMD EPYC).", "r²SCAN single point (16 atoms, 108 k-points): 8 s on 16 vCPUs (AMD EPYC).", "Together these used 5.3 vCPU-minutes."]}}